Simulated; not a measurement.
{"formula": "NaSrAmWO6", "space_group": "Cm", "property": "band gap", "method": {"name": "HSE06, without phonons or spin–orbit coupling", "program": "our DFT code", "known_error": "We have no test on such magnets, and in our tests on four magnetic dioxides of actinides HSE06 missed the measured gap by 0.3 eV on average."}, "notes": ["The least direct gap is taken within one spin.", "With americium this gap may depend on the code: in our one test, of its diiodide, VASP's was 0.4 eV narrower than our DFT code's.", "HSE06's band edges were sought on its k-mesh, at points where the ground state's bands lie at or near their edges, and where its own levels pointed to a narrower gap. So a place that symmetry doesn't fix is usually taken from those bands, and is only rough.", "HSE06 with spin–orbit coupling isn't set up here for magnets.", "Spin–orbit coupling, which is left out, splits a partly filled f shell, and may change this gap markedly.", "Coordinates of k are in the reciprocal axes of the conventional cell.", "The remaining notes are on the crystal's structure and ground state.", "Nearly all the compounds of Am from which the hull is built are copies of like elements' compounds, so a missing competing phase is likelier than usual.", "A partly filled 5f shell has several states in r²SCAN, and a calculation can end in one that is up to 0.1 eV per atom above the lowest, with another gap and another ranking of the magnetic orders. An order of the 5f electrons can distort a crystal far more here than it really does: in our tests it strained a cubic one by 3.5%. In our tests against measurement, r²SCAN bound trivalent americium too weakly, by about 0.8 eV for each Am atom, and tetravalent by 0.4. So it can make americium divalent where it really isn't.", "The ground state's moments on americium are the spins alone, without the orbital moments that spin–orbit coupling brings. In trivalent americium, the usual kind, the orbital moment cancels the spin, so americium may really have no moment.", "r²SCAN puts the filled 5f levels of americium too high and the empty ones too low, so the real gap may be much wider than r²SCAN's, as it was by 1.5 to 2 eV in our tests of three dioxides.", "The ground state's two gaps alone don't show whether spin–orbit coupling has inverted the bands.", "r²SCAN can choose the wrong magnetic order, or give one to a crystal that really has none."], "structure": {"cell": {"a": 9.812, "b": 5.686, "c": 5.777, "beta": 123.88}, "sites": [["Na", "2a", 0, 0, 0], ["Sr", "2a", 0.2467, 0, 0.7337], ["Am", "2a", 0.7516, 0, 0.2777], ["W", "2a", 0.5009, 0, 0.4983], ["O", "2a", 0.2825, 0, 0.1852], ["O", "2a", 0.7185, 0, 0.8416], ["O", "4b", 0.0712, 0.2751, 0.332], ["O", "4b", 0.4419, 0.2488, 0.6496]], "relaxed_in": "r²SCAN", "starting_structure": "a guess, made by putting other elements into another crystal's structure, with its cell estimated from like compounds, by learned potentials and a fit to DFT's volumes"}, "values": {"band_gap_eV": 3.05, "gap_type": "indirect", "valence_top_at": "near k = (0, 0.3, 0)", "conduction_bottom_at": "zone-boundary point k = (1, 0, −0.5)", "least_direct_gap_eV": 3.17, "least_direct_gap_at": "near k = (0, 0.69, 0)", "band_gap_with_spin_orbit_eV": null}, "ground_state": {"method": "r²SCAN", "program": "our DFT code", "energy_above_hull_meV_per_atom": 53, "band_gap_eV": 0.5, "band_gap_with_spin_orbit_eV": 0.25, "magnetic_order": "ferromagnetic"}, "notes_on_the_results": {"notes": ["Both edges belong to the majority spin.", "The remaining notes are on the crystal's structure and ground state.", "The crystal's relaxation began in space group F-43m with 10 atoms in the primitive cell, and didn't keep that symmetry."]}, "run_times": {"this_property": ["Our DFT code, HSE06 single point with band energies, 2 runs (10 atoms, 60 k-points, bands at 9 k-points, spin-polarised): 2.7 to 5.5 min each on 16 vCPUs (Intel Xeon).", "Our DFT code, PBEsol+U single point, 2 runs (10 atoms, 3×3×3 k-mesh, spin-polarised): 11 to 22 s each on 4 vCPUs (Intel Xeon).", "Our DFT code, PBEsol+U search for the lowest filling of the orbitals (10 atoms, 3×3×3 k-mesh, spin-polarised, light settings): 43 s on 4 vCPUs (Intel Xeon).", "Together these used 2.3 vCPU-hours."]}}